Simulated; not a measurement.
{"formula": "PrRu4Sb12", "space_group": "Im-3", "property": "Mössbauer parameters", "of": {"nucleus": "121Sb"}, "method": {"name": "r²SCAN", "program": "our DFT code", "known_error": "In our tests its isomer shifts missed 16 measured ones by 0.5 mm/s on average, and its quadrupole couplings missed 83 measured ones of various elements, three of them Sb's, by 10% in the median."}, "notes": ["The parameters are for atoms at rest. Velocities are for the γ ray of 37.13 keV. The coupling is eQVzz, for the ground level's tabulated quadrupole moment Q of −543 mb (Stone, IAEA, INDC(NDS)-0833, 2021).", "The isomer shift is against InSb, from the density at the nucleus by a straight line that is fitted to the measured shifts of 16 sites. In our tests that line put InSb itself at +0.47 mm/s, and not at zero. How well it ranks similar crystals hasn't been tested. Any hyperfine field from the 4f moments of Pr is left out.", "Spin–orbit coupling is left out, which can move the gradients at and beside Sb. In our tests it moved some heavy elements' by next to nothing, and Bi's in Bi₂Se₃ by over half.", "The remaining notes are on the crystal's structure and ground state.", "Pr is calculated as trivalent, with its 4f electrons held in the core, so their moment and levels are left out. Its PAW file is pslibrary's, regenerated with an added f projector that was set by agreement with VASP.", "The ground state's values with spin–orbit coupling are our DFT code's without it, plus the changes that VASP finds in r²SCAN, since our DFT code can't add it with our PAW files that hold 4f electrons in the core."], "values": {"sites": {"Sb": {"isomer_shift_mm_per_s": -0.29, "quadrupole_coupling_mm_per_s": 8.36, "Vzz_1e21_V_per_m2": -19.1, "asymmetry": 0.42, "Vzz_axis": "along ⟨100⟩"}}}, "structure": {"cell": {"a": 9.334}, "sites": [["Pr", "2a", 0, 0, 0], ["Ru", "8c", 0.25, 0.25, 0.25], ["Sb", "24g", 0, 0.1579, 0.341]], "relaxed_in": "r²SCAN", "starting_structure": "a calculated one from the Open Quantum Materials Database"}, "ground_state": {"method": "r²SCAN", "program": "our DFT code", "energy_above_hull_meV_per_atom": 0, "magnetic_order_without_4f_moments": "none"}, "notes_on_the_results": {"notes": ["By Löwdin's projections, Sb's valence shell holds 1.65 s and 3.26 p electrons, of which the p orbital along the axis of Vzz holds 1.18 electrons, and the two across it 1.04 each on average. These counts move charge from anions to cations, so they compare only between sites with like neighbours, and to about 0.03 electron. In our tests an imbalance of under 0.2 electron followed the gradient poorly. In a few test crystals an s electron was worth about −19 mm/s of shift, and a p electron +1."]}, "run_times": {"this_property": ["Our DFT code, r²SCAN single point with electric field gradients (17 atoms, 8×8×8 k-mesh): 18 s on 16 vCPUs (AMD EPYC).", "Our DFT code, r²SCAN single point with electric field gradients (17 atoms, 6×6×6 k-mesh): 25 s on 4 vCPUs (AMD EPYC).", "Our DFT code, r²SCAN single point (17 atoms, 6×6×6 k-mesh): 44 s on 4 vCPUs (AMD EPYC).", "Together these used 9.4 vCPU-minutes."]}}